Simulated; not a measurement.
{"formula": "CeB6", "space_group": "Pm-3m", "property": "sound speeds, the Debye temperature, and rough estimates of the thermal conductivity", "method": {"name": "Christoffel's equation for sound, starting from the crystal as relaxed in r²SCAN+rVV10", "program": "dft", "in_general": "The elastic constants, from strained cells in the ground state's own method, give the speeds and the Debye temperature. Cahill's model gives the conductivity of a glass, and Slack's formula a rough one for the crystal, with no scattering calculated and the anharmonicity guessed from Poisson's ratio. In our test on 51 measured crystals, with r²SCAN's elastic constants, Slack's was typically off by a factor of 2.6, either way. The ground state's own program gives the stresses. Our own scripts fit the elastic constants to them, and apply the published formulas."}, "values": {"longitudinal_sound_speed_of_a_polycrystal_in_km/s": null, "shear_sound_speed_of_a_polycrystal_in_km/s": null, "Debye_mean_of_the_sound_speeds_in_km/s": null, "highest_sound_speed_in_any_direction_in_km/s": null, "lowest_sound_speed_in_any_direction_in_km/s": null, "acoustic_impedance_of_a_polycrystal_in_MRayl": null, "Debye_temperature_from_the_elastic_constants_in_K": null, "least_lattice_thermal_conductivity_at_300_K_by_Cahill's_model_in_W/(m_K)": null, "lattice_thermal_conductivity_at_300_K_by_Slack's_formula_in_W/(m_K)": null}, "structure": {"cell": {"a": 4.12}, "sites": [["Ce", "1a", 0, 0, 0], ["B", "6f", 0.1991, 0.5, 0.5]], "relaxed_in": "r²SCAN+rVV10", "starting_structure": "a measured one from the Crystallography Open Database"}, "notes_on_the_results": {"notes": ["Sound, from the elastic constants by the DFT code's r²SCAN+rVV10: not settled. The energy jumps in a strained cell, as it does where the electrons end in another state, so the stresses give no reliable elastic constants."]}, "run_times": {"this_calculation": ["r²SCAN+rVV10 relaxation in a fixed cell for the elastic constants, 5 runs (14 atoms, 2,448 k-points, spin-polarised): from 38 s (3 steps) to 7.8 min (5 steps) on 16 vCPUs, summing to 20 min."]}}